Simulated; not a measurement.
{"formula": "Sc3MoO6", "space_group": "R-3", "property": "a calculation that gave no result", "of": {"calculation": "a search for hops corrected in HSE06", "settings": {"ion": "Sc", "by": "vacancy", "directions": 1}}, "method": {"name": "a search for hops corrected in HSE06, for the crystal as relaxed in r²SCAN+U (U = 2.7 eV on Mo)", "program": "our DFT code"}, "notes": ["The remaining notes are on the crystal's structure and ground state.", "In r²SCAN+U, our DFT code puts Mo₂O₃, of which our lists have no measured sample, 0.2 eV per Mo below a mixture of Mo and MoO₂, with the metal at its fitted energy. VASP, whose U acts on other orbitals, puts it 0.1 eV above. So the energy of a reaction in which trivalent Mo changes its valence is unsure by a few tenths of an eV per Mo, which can bear on the energy above the hull.", "The gap in r²SCAN+U may be too narrow, but a U on Mo or W can also open a gap in a crystal that is really a metal.", "r²SCAN+U can choose the wrong magnetic order, or give one to a crystal that really has none."], "structure": {"cell": {"a": 8.915, "c": 10.51}, "sites": [["Sc", "18f", 0.0404, 0.2658, 0.2083], ["Mo", "3a", 0, 0, 0], ["Mo", "3b", 0, 0, 0.5], ["O", "18f", 0.0213, 0.218, 0.4005], ["O", "18f", 0.0273, 0.1875, 0.8674]], "relaxed_in": "r²SCAN+U (U = 2.7 eV on Mo)", "starting_structure": "a calculated one from the Alexandria database"}, "ground_state": {"method": "r²SCAN+U", "program": "our DFT code", "energy_above_hull_meV_per_atom": 18, "magnetic_order": "antiferromagnetic"}, "notes_on_the_results": {"notes": ["No barrier is given for Sc by vacancies, since HSE06's saddle wasn't reached in 10 steps. The search ran in the learned potential PET-OMat, in a supercell of 80 atoms that repeats every 8.9 Å, with the crystal's lattice held. The vacancy is made by removing Sc³⁺, against a uniform background charge. A real vacancy may take a lower charge than that. The lattice is r²SCAN+U's, and HSE06's own could give another barrier. r²SCAN+U by our DFT code ran first, and put the saddle that seems to limit the path at 2.40 eV, with no correction for the cell's size. That isn't HSE06's value. Energies are counted from the vacancy's lowest form, and the potential's values, in the same supercell, are in brackets. Those values and all of the potential's other figures below come from structures that the potential relaxed and DFT didn't. The hops calculated in HSE06 are one of 3.27 Å along ⟨−1 1 2⟩, with its saddle at 1.89 eV (2.09); one of 3.83 Å along ⟨1 −2 0⟩, at 2.34 eV (2.31); one of 3.79 Å, at 7.05 eV (2.24). DFT's steps broke off before they had settled the saddle at 7.05 eV, so that energy is only the last step's, and is no result. The potential's own energies, on structures that it relaxed and DFT didn't, give 2.24 eV in this supercell. Taken as they stand, DFT's give a path in the ab plane at 2.34 eV. That figure comes from a run that broke down, so it is no result. In the supercell the potential has 2.31 eV for the saddle that limits its own easiest path, and on the same structures, with no atom moved, a second potential, MACE-MPA-0, has 2.34 eV."]}, "run_times": {"this_calculation": ["Our DFT code, PBEsol+U single point (40 atoms, 9 k-points, spin-polarised): 14 s on 4 vCPUs (AMD EPYC 9R45).", "Our DFT code, HSE06 single point, 21 runs (spin-polarised): from 20 s (40 atoms, 4 k-points) to 1.9 min (79 atoms, 1 k-point, charged cell) on 16 vCPUs, summing to 29 min.", "Our DFT code, r²SCAN+U single point, 17 runs (spin-polarised): from 14 s (40 atoms, 4 k-points) to 75 s (79 atoms, 1 k-point, charged cell) on 4 vCPUs (AMD EPYC), summing to 12 min.", "The learned potential PET-OMat, relaxations and nudged elastic bands for a vacancy's hops, then single points of the smaller cell in MACE-MPA-0 (79 atoms, at least 6 paths, minima and saddles relaxed again with 319 atoms): 10 min on 16 vCPUs (AMD EPYC).", "The learned potential PET-OMat, finite-difference Hessian to precondition DFT's steps, 4 runs (79 atoms): 44 to 56 s each on 4 vCPUs (AMD EPYC), summing to 3.3 min.", "Together these used 11 vCPU-hours."]}}